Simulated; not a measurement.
{"formula": "La2YPt4Ge3", "space_group": "P-4m2", "property": "orbital make-up of the electronic states", "method": {"name": "r²SCAN, with Löwdin's projections of the states", "program": "our DFT code", "known_error": "In our tests on 61 crystals, our DFT code and VASP agreed within 0.05 eV on a centre and 1 point on a share nine times in ten, but another choice of orbitals often changes a share by 10 to 60% of itself, and typically moves a centre by 0.1 eV, or by 0.3 for an early metal's d and 0.7 for a metal's p."}, "notes": ["Our DFT code projects the states on free atoms' orbitals, made orthogonal by Löwdin's method, and our own script averages over energy, so counts and shares are approximate.", "A shell's centre is the mean energy of the middle 80% of its filled states, over all its element's atoms, and its marks are the means around their 10% and 90% points. Its count includes its share of the bonds, so a formally empty shell has one too.", "Energies are from the Fermi level, and states are counted down to −12 eV, or −17 for La 5d, Y 4d, Ge 4s and Ge 4p. A shell may have gaps between its marks, so its centre is a mean and needn't be a level. Weight in a distant band can pull a mark far out, and the centre too.", "Densities of states are of both spins, and are converged to about 5%, except beside narrow peaks and in dips. Those at the Fermi level are averaged over about 0.1 eV, so beside a steep edge they take in its tail.", "The rest of the states lies in shells that aren't named, such as most elements' outer s, or in no orbital, as between the atoms. Most metals' empty p shells aren't projected on, so their neighbours' counts and shares take in part of that weight.", "The d shells of La and Y are wide enough to take in part of the neighbours' states, so their weight in the filled states and at the Fermi level can be too high.", "The f shell of La is empty in the free atom, so its count is mixed in from other states, and its weight in the filled states and at the Fermi level depends much on the projection.", "These states are calculated without spin–orbit coupling, which would split Pt 5d."], "structure": {"cell": {"a": 4.328, "c": 11.166}, "sites": [["La", "2g", 0, 0.5, 0.2741], ["Y", "1a", 0, 0, 0], ["Pt", "1c", 0.5, 0.5, 0.5], ["Pt", "1d", 0, 0, 0.5], ["Pt", "2g", 0, 0.5, 0.8421], ["Ge", "1b", 0.5, 0.5, 0], ["Ge", "2g", 0, 0.5, 0.6202]], "relaxed_in": "r²SCAN", "starting_structure": "a calculated one from the Alexandria database"}, "values": {"filled_shells": {"La 5d": {"electrons_per_atom": 2.0, "centre_eV": -2.72, "lower_mark_eV": -7.3, "upper_mark_eV": -0.3}, "La 4f": {"electrons_per_atom": 0.2, "centre_eV": -2.16, "lower_mark_eV": -4.9, "upper_mark_eV": -0.2}, "Y 4d": {"electrons_per_atom": 2.1, "centre_eV": -2.92, "lower_mark_eV": -6.5, "upper_mark_eV": -0.4}, "Pt 5d": {"electrons_per_atom": 9.0, "centre_eV": -3.72, "lower_mark_eV": -5.3, "upper_mark_eV": -2.0}, "Ge 4s": {"electrons_per_atom": 1.4, "centre_eV": -9.15, "lower_mark_eV": -10.5, "upper_mark_eV": -3.1}, "Ge 4p": {"electrons_per_atom": 2.9, "centre_eV": -3.5, "lower_mark_eV": -6.0, "upper_mark_eV": -0.6}}, "states_at_the_fermi_level_per_eV_per_atom": 0.68, "mean_states_per_eV_per_atom_in_ranges_from_the_fermi_level": {"−1.5 to 0 eV": 0.54, "−0.3 to 0 eV": 0.61, "0 to 0.3 eV": 0.71, "0 to 1.5 eV": 0.52}, "shares_at_the_fermi_level_percent": {"La 5d": 25, "Ge 4p": 24, "Pt 5d": 23, "Y 4d": 11, "La 4f": 4, "Ge 4s": 2, "the rest": 11}, "states_at_the_fermi_level_per_eV_per_atom_of_its_element": {"La 5d": 0.85, "La 4f": 0.13, "Y 4d": 0.73, "Pt 5d": 0.4, "Ge 4s": 0.053, "Ge 4p": 0.55}}, "ground_state": {"method": "r²SCAN", "program": "our DFT code", "energy_above_hull_meV_per_atom": 111, "magnetic_order": "none"}, "notes_on_the_results": {"notes": ["Within 1.5 eV of the Fermi level the density of states, per eV and atom and averaged over about 0.1 eV, is highest (0.79) at +0.10 eV. It stays above half of that from −1.28 to +0.42 eV. Within 1.5 eV of the Fermi level it is lowest (0.30) at the lower end of that range."]}, "run_times": {"this_property": ["Our DFT code, r²SCAN single point with density of states (10 atoms, 256 k-points, 1,350-point k-mesh for the density of states): 30 s on 16 vCPUs (AMD EPYC)."]}}